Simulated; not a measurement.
{"formula": "V3S4", "space_group": "C2/m", "property": "phonon-limited electrical resistivity", "method": {"name": "An attempt at harmonic phonons and their coupling to each spin's electrons by linear response in PBEsol, without spin–orbit coupling, and then at the Boltzmann equation with the spins held as they came out, whose result our own script scales to the converged plasma energies", "program": "dft"}, "notes": ["Magnons and disorder of the spins are left out. They add to the resistivity and mix the two spins' currents, the more so the nearer the ordering temperature is, which isn't calculated here.", "These numbers are for spins that are held in order, which can itself make directions differ. If the real crystal orders only below 300 K, or not at all, then at 300 K its current isn't polarised, and any disordered moments may scatter more than the phonons do.", "It's in PBEsol since the DFT code's linear response in r²SCAN doesn't take magnets.", "The remaining notes are on the crystal's structure and ground state.", "r²SCAN can give a metal moments that are too large, or that the real one lacks, and can choose the wrong order.", "r²SCAN's large moments on V made several metals' volumes over 5% too large in our tests."], "caution": "Some of these results are doubtful; see the notes after them.", "structure": {"cell": {"a": 12.696, "b": 3.401, "c": 6.013, "beta": 116.42}, "sites": [["V", "2a", 0, 0, 0], ["V", "4i", 0.2596, 0, 0.2921], ["S", "4i", 0.1165, 0, 0.4458], ["S", "4i", 0.3645, 0, 0.0233]], "relaxed_in": "r²SCAN", "starting_structure": "a measured one from the Crystallography Open Database"}, "values": {"resistivity_300K_microohm_cm": null}, "measured": ["The measured Néel temperature is about 8 K (quoted by Sonego et al., Journal of Physics: Condensed Matter, 2026)."], "ground_state": {"method": "r²SCAN", "program": "dft", "energy_above_hull_meV_per_atom": 0, "magnetic_order": "antiferromagnetic"}, "notes_on_the_results": {"notes": ["No value is given. PBEsol loses or turns 74% of its moments, so the response would be of another state than the ground state's. Either state may be the real one.", "The run's numbers follow all the same. They may be far off.", "The DFT code relaxed the crystal again in PBEsol, starting from the ground state's magnetic order, where its volume is 12.0% smaller, its cell's proportions change by 6% and its atoms move by up to 0.15 Å. The moments within its atoms' spheres are 75% below the ground state's. Linear response gave its harmonic phonons and their coupling to each spin's electrons, on a mesh that stands for a supercell 12 Å wide.", "With the spins held as they came out, the Boltzmann equation gives a perfect crystal 185 μΩ cm from phonons at 300 K, as the inverse of its mean conductivity. Its principal values are 129, 184 and 338. The mean free path, weighted by the current, is 2.35 nm. That is so short that a real crystal's resistivity would begin to saturate.", "Carriers, in PBEsol: those of each spin have a plasma energy of 1.09 eV and 0.27 states per eV per atom, with λ = 0.43 and λ_tr = 0.43. λ_tr counts each collision by how much it turns the current.", "The two spins conduct alike along every direction, so the current isn't polarised.", "By Drude's formula, the resistivity is scaled from the plasma energies on the Fermi surface's mesh to the converged ones. On half as many points along each axis of that mesh, it differs by up to 6%. For any spin that carries much of the current, the full mesh's density of states is within 3% of the converged one. The phonons' own mesh wasn't refined. At q = (0.75, −0.25, 0), q = (1, 0, 0), q = (1, 0, −0.5) and q = (−0.75, 0.25, 0.5) in the reciprocal axes of the cell that is given, where a distortion would double the magnetic cell, the phonons are merely interpolated, so an instability there could be missed.", "The remaining notes are on the crystal's structure and ground state.", "Its volume ends 6% larger than in the measured structure from which it began, which is beyond the usual error.", "In its magnetic order, a distortion strains the crystal by up to 1.0% and shifts atoms by up to 0.02 Å, which is averaged out in the structure that is given.", "The ground state's bands, in r²SCAN, touch or overlap only slightly, and that functional can close a real gap."], "on_the_method": {"known_error": "It leaves out magnons and disorder of the spins, and in our tests it gave 0.24 to 0.79 times the measured resistivities of seven magnets that are ordered at 300 K, and Fe's current a polarisation of 21%, against 77% measured in a film (arXiv:2412.20531). Those runs had passed the checks that this one failed."}}, "run_times": {"this_property": ["PBEsol single point (14 atoms, 48 k-points, spin-polarised): 11 s on 4 vCPUs (AMD EPYC).", "PBEsol single point (14 atoms, 504 k-points, spin-polarised): 17 s on 16 vCPUs (AMD EPYC).", "PBEsol relaxation, 2 runs (14 atoms, spin-polarised): 18 s (216 k-points, 2 steps) and 24 s (180 k-points, 9 steps) on 16 vCPUs (AMD EPYC).", "PBEsol DFPT electron–phonon coupling with its ground state and Boltzmann resistivity (14 atoms, 216 k-points, 8-point q-mesh, 4,096-point fine k- and q-mesh, spin-polarised): 2.3 h on 60 vCPUs (Intel Xeon).", "Together these used 138 vCPU-hours."]}}